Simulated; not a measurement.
{"formula": "ZnMn3O7", "space_group": "R-3", "property": "lattice thermal conductivity", "of": {"temperature_K": 600}, "method": {"name": "the phonons' Boltzmann equation with three-phonon, four-phonon and isotope scattering but none by spins, and wave-like tunnelling between branches, on forces from r²SCAN+U", "program": "The DFT code, phono3py 4.13 and FourPhonon 1.3, with our own scripts for the force constants", "known_error": "In our test of r²SCAN near 300 K on 44 crystals that are bonded in three dimensions, it lay typically 13% above single crystals' measured values and 50% above polycrystals', and one in ten was off by a factor of 2. None of those was a metal or a magnet, or held hydrogen."}, "notes": ["The crystal is taken as perfectly ordered, and any mixing of its elements on one kind of site, as in a solid solution, would usually lower the conductivity, and greatly if their masses differ widely.", "The conductivity is a mean over directions, for the perfect lattice as it is at 0 K, whether or not that survives to this temperature.", "The force constants were fitted to the forces in 64 randomly displaced supercells, with Born charges found by perturbation theory with PBEsol+U, on the crystal as relaxed in that, with a U of 3.9 eV on Mn.", "The forces are those of the ferromagnetic state that was calculated, at 0 K. Heat that the spins carry is left out, and so is their scattering of phonons. That scattering would lower the lattice's part, above all where the spins are disordered. In our test at 300 K, MnF₂, MnO and MnTe, and NiO and Fe₂O₃ with a U, came out at 0.7 to 1.4 times their measured conductivities, but Cr₂O₃ at 3.4 times.", "The strongest bonds set the cubic forces' share, which says little of a loosely held atom.", "The carriers' medians are weighted by the heat that each mode carries, and that of the free path needn't be the product of the other two. These medians follow whichever modes still carry the heat, so more scattering can raise them.", "The carriers' speed along a direction is only its part that way, and the figures that name no direction are of the mean.", "Branches are counted from the lowest at each wavevector.", "The phonons' mesh has 225 wavevectors, and a listed mode's share of the heat is that of all its equivalent wavevectors together. The modes nearest Γ also stand for the longer waves that the mesh misses, so their shares, and those of the lowest frequencies, depend on the mesh.", "Tunnelling between branches is in the conductivity, and is left out of the shares of the heat and of the medians.", "The grains' walls are taken to scatter every phonon. The values by axis within one grain have the bulk crystal's tunnelling.", "An element's sites are numbered in the order in which the structure lists them.", "The heat capacity and the diffusivity too are the vibrations' alone.", "Wavevectors q are in the reciprocal axes of the conventional cell.", "The remaining notes are on the crystal's structure and ground state.", "In our tests on oxides, the gap in r²SCAN with a U missed measured ones by 0.5 eV on average, and was about as often too wide as too narrow.", "r²SCAN+U can choose the wrong magnetic order, or give one to a crystal that really has none."], "values": {"conductivity_W_per_m_K": 12, "conductivity_by_axis_W_per_m_K": {"a": 15, "b": 15, "c": 4.9}, "isotopically_pure_conductivity_W_per_m_K": 12, "conductivity_in_100_nm_grains_W_per_m_K": 7.0, "conductivity_by_axis_within_one_100_nm_grain_W_per_m_K": {"a": 9.3, "b": 9.3, "c": 2.4}, "frequency_below_which_heat_is_carried_in_100_nm_grains_cm-1": {"50%": 84, "90%": 256}, "percent_of_heat_by_the_lowest_three_branches_in_100_nm_grains": 75, "lattice_thermal_diffusivity_mm2_per_s": 3.3, "isochoric_heat_capacity_MJ_per_m3_K": 3.51, "heat_carriers": {"median_free_path_nm": 67, "median_speed_km_per_s": 4.0, "median_lifetime_ps": 13, "percent_of_heat_capacity_that_carries_half_the_heat": 0.62}, "heat_carriers_along_the_best_direction": {"median_speed_km_per_s": 3.6, "median_lifetime_ps": 12, "percent_of_heat_capacity_that_carries_half_the_heat": 0.37}, "heat_carriers_along_the_worst_direction": {"median_speed_km_per_s": 3.0, "median_lifetime_ps": 32, "percent_of_heat_capacity_that_carries_half_the_heat": 0.1}, "frequency_below_which_heat_is_carried_cm-1": {"50%": 82, "90%": 201}, "percent_of_heat_by_frequency_cm-1": {"0 to 50": 16, "50 to 100": 66, "100 to 150": 6, "150 to 200": 1, "200 to 250": 3, "250 to 300": 3, "over 300": 4}, "percent_of_heat_by_branch": {"1": 31, "2": 31, "3": 23, "4": 2, "5": 2, "6": 1, "7 to 66": 11}, "modes_that_carry_the_most_heat": [{"branch": 3, "at": "q = (1/5, 0, 0)", "equivalent_wavevectors": 6, "frequency_cm-1": 82, "speed_km_per_s": 7.3, "lifetime_ps": 15, "percent_of_heat": 6.6}, {"branch": 2, "at": "q = (1/5, 0, 0)", "equivalent_wavevectors": 6, "frequency_cm-1": 51, "speed_km_per_s": 4.8, "lifetime_ps": 32, "percent_of_heat": 6.5}, {"branch": 1, "at": "q = (1/5, 0, 0)", "equivalent_wavevectors": 6, "frequency_cm-1": 22, "speed_km_per_s": 2.6, "lifetime_ps": 77, "percent_of_heat": 4.6}, {"branch": 3, "at": "q = (1/5, 0, 1/3)", "equivalent_wavevectors": 6, "frequency_cm-1": 84, "speed_km_per_s": 7.1, "lifetime_ps": 13, "percent_of_heat": 4.4}, {"branch": 2, "at": "q = (1/5, 0, 1/3)", "equivalent_wavevectors": 6, "frequency_cm-1": 53, "speed_km_per_s": 4.7, "lifetime_ps": 28, "percent_of_heat": 4.2}, {"branch": 2, "at": "q = (0, 1/5, 1/3)", "equivalent_wavevectors": 6, "frequency_cm-1": 52, "speed_km_per_s": 4.7, "lifetime_ps": 28, "percent_of_heat": 4.1}, {"branch": 3, "at": "q = (0, 1/5, 1/3)", "equivalent_wavevectors": 6, "frequency_cm-1": 84, "speed_km_per_s": 7.0, "lifetime_ps": 12, "percent_of_heat": 4.1}, {"branch": 1, "at": "q = (1/5, 0, 1/3)", "equivalent_wavevectors": 6, "frequency_cm-1": 38, "speed_km_per_s": 3.4, "lifetime_ps": 32, "percent_of_heat": 2.6}], "heat_capacity_weighted_anharmonic_linewidth_percent_of_frequency": 1.7, "cubic_forces_at_classical_thermal_displacements_percent_of_harmonic": 19, "four_phonon_percent_of_heat_carrying_phonons_scattering": 8, "tunnelling_percent_of_conductivity": 6}, "structure": {"cell": {"a": 7.561, "c": 14.253}, "sites": [["Zn", "6c", 0, 0, 0.1269], ["Mn", "18f", 0.0496, 0.2445, 0.6654], ["O", "6c", 0, 0, 0.2641], ["O", "18f", 0.0445, 0.2378, 0.4002], ["O", "18f", 0.0532, 0.2585, 0.9276]], "relaxed_in": "r²SCAN+U (U = 1.7 eV on Mn)", "starting_structure": "a calculated one from the Materials Project"}, "ground_state": {"method": "r²SCAN+U", "program": "dft", "energy_above_hull_meV_per_atom": 20, "magnetic_order": "ferromagnetic"}, "notes_on_the_results": {"notes": ["The conductivity would be 9% higher without four-phonon scattering, and unchanged in the relaxation-time approximation.", "Our own correction for the longest sound waves, which phono3py's mesh samples poorly, gives 17% of the conductivity.", "Tunnelling isn't calculated again for the mean values without four-phonon scattering, with one isotope of each element and in grains, but is held at 0.72 W/(m K).", "By the fitted force constants, the lowest optical mode at Γ is 132 cm⁻¹, moving the atoms mostly perpendicular to c, with 73% of its kinetic energy on Zn and 17% on Mn; and the lowest mode of the waves that double the cell, at q = (0, 0, 3/2), is 40 cm⁻¹, moving the atoms mostly perpendicular to c, with 48% of its kinetic energy on Mn, 31% on O (14% on O2 and 14% on O3) and 20% on Zn. Under 40 cm⁻¹ the fit can be off by tens of cm⁻¹, and can hide a weak instability.", "A separate calculation of its harmonic spectrum, by frozen waves, found no imaginary mode at its own wavevectors."]}, "run_times": {"this_property": ["Drawing of randomly displaced supercells: 2 s on 4 vCPUs (Intel Xeon).", "r²SCAN+U single point, 68 runs (spin-polarised): from 13 s (88 atoms, 2 k-points) to 88 s (110 atoms, 9 k-points) on 16 vCPUs (AMD EPYC), summing to 36 min.", "PBEsol+U single point (22 atoms, 50 k-points, spin-polarised): 13 s on 4 vCPUs (AMD EPYC).", "PBEsol+U single point (22 atoms, 162 k-points, spin-polarised): 21 s on 16 vCPUs (Intel Xeon).", "PBEsol+U relaxation (22 atoms, 50 k-points, spin-polarised, 6 steps): 13 s on 16 vCPUs (AMD EPYC).", "PBEsol+U single point with band energies, 3 runs (22 atoms, 162 k-points, spin-polarised): from 13 s (bands at 38 k-points) to 28 s (bands at 83 k-points) on 16 vCPUs (AMD EPYC), summing to 57 s.", "PBEsol+U DFPT permittivity and Born charges with their ground state (22 atoms, 81 k-points, 200-point k-mesh for the field's response in a reduced basis, spin-polarised): 7.4 min on 16 vCPUs (AMD EPYC).", "phono3py and FourPhonon, phonon Boltzmann transport with three-phonon scattering and randomly sampled four-phonon processes, after a fit of force constants to given forces (22 atoms, 225 three-phonon q-points): 4.4 min on 16 vCPUs (AMD EPYC).", "Together these used 13 vCPU-hours."]}}